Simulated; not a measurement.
{"formula": "YS", "space_group": "Fm-3m", "property": "the elastic constants, and the bulk, shear and Young's moduli, in a hybrid", "method": {"name": "small strains in a hybrid, starting from the crystal as relaxed in PBE0", "program": "dft", "run_in": "PBE0", "as_run": ["The DFT code strained the relaxed crystal in PBE0. Its stresses are corrected for a coarse k-mesh by runs of r²SCAN. r²SCAN has next to no gap there, so that correction is rough. With unscreened exchange a metal's shear constants may be further off."], "in_general": "The crystal is strained slightly along each independent direction, in the hybrid that relaxed it and its own magnetic order. Each cell's atoms are relaxed on a coarse k-mesh, and r²SCAN's change of stress on a fine one corrects for that, except in a magnetic or correlated insulator, or where a strain nearly closes r²SCAN's gap. The moduli are Hill's means at 0 K. The DFT code relaxes the crystal and each strained cell's atoms, and gives the stresses. Our own scripts combine them and fit the constants."}, "caution": "Some of these results are doubtful; see the notes after them.", "structure": {"cell": {"a": 5.502}, "sites": [["Y", "4a", 0, 0, 0], ["S", "4b", 0.5, 0.5, 0.5]], "relaxed_in": "PBE0", "starting_structure": "a measured one from the Crystallography Open Database"}, "values": {"bulk_modulus_in_GPa": 103, "shear_modulus_in_GPa": 42, "Young's_modulus_in_GPa": 111}, "notes_on_the_results": {"notes": ["The DFT code strained the relaxed crystal in PBE0. Its stresses are corrected for a coarse k-mesh by runs of r²SCAN. r²SCAN has next to no gap there, so that correction is rough. With unscreened exchange a metal's shear constants may be further off.", "Elastic constants in GPa (atoms relaxed under strains of about 2%): C₁₁ = 240, C₁₂ = 33.8, C₄₄ = 20.6.", "A polycrystal, by Hill's mean: bulk modulus 103 GPa, shear modulus 41.9 GPa, Young's modulus 111 GPa, Poisson's ratio 0.32. The crystal is so anisotropic that the mean is only a rough guide, since Reuss's and Voigt's bounds put the shear modulus between 30.3 and 53.6 GPa.", "With 1,331 k-points on the coarse mesh in place of 1,024, the bulk and shear moduli are 102 and 47.1 GPa, and single strains' stiffnesses move by up to 21%.", "Held at the hybrid's lattice and not its own, and with its atoms relaxed, r²SCAN gives a bulk modulus of 106 GPa and a shear modulus of 49.9 GPa."], "on_the_method": {"caveats": ["With 1,331 k-points on the coarse mesh in place of 1,024, the bulk and shear moduli are 102 and 47.1 GPa, and single strains' stiffnesses move by up to 21%."]}}, "run_times": {"this_calculation": ["r²SCAN relaxation in a fixed cell for the elastic constants (2 atoms, 21×21×21 k-mesh, 1 step): 5 s on 4 vCPUs (Intel Xeon).", "r²SCAN relaxation in a fixed cell for the elastic constants, 2 runs (2 atoms, 21×21×21 k-mesh, 1 step): 5 to 15 s each on 16 vCPUs.", "PBE0 relaxation in a fixed cell for the elastic constants, 2 runs (2 atoms, 1,024 k-points, 1 step): 25 to 46 s each on 16 vCPUs.", "r²SCAN single point for the elastic constants, 6 runs (2 atoms): from 2 s (11×11×11 k-mesh) to 11 s (21×21×21 k-mesh) on 4 vCPUs, summing to 32 s.", "PBE0 single point for the elastic constants, 2 runs (2 atoms, 11×11×11 k-mesh): 25 to 27 s each on 16 vCPUs (AMD EPYC).", "Together these used 41 vCPU-minutes."]}}